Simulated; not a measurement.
{"series": "Core levels of the products of the adsorption of CF2 on monoclinic ZrO₂(-111)", "what_changes": "how the surface is ended", "about": "These values are gathered from the members' own records, and the series may have further members that aren't given here. A pair of members is compared in the methods that have both. The methods disagree on it if two put it in opposite orders, each by more than any stated margin, and it's otherwise too close to tell if one is within that margin. Signs are counted likewise. A percentage is null where the mean size is within the margin. Agreement between methods doesn't show that they're right.", "quantities": [{"quantity": "F 1s binding energy from the clean face's vacuum level, in eV", "methods_and_checks": ["Plane-wave PAW DFT in VASP 6.6.1, as the difference of total energies with and without a core hole, corrected on a surface for the hole's periodic images. Each functional takes the same structure, which r²SCAN+rVV10 in our DFT code relaxed, mostly from a learned potential's proposal. Each element's binding energies are tied to one measured line, so the functionals' agreement on their size shows little, and it's their changes between members that test them. The runs have a frozen core, and on our test molecules r²SCAN's 2p shifts of Al, Si, P and S were on average 6 to 7% larger than all-electron PySCF's, by up to 0.6 eV, and some metals' were off by as large a share or more. A small shift whose initial- and final-state parts nearly cancel can be off by a larger one. A member with unlike atoms of an element gives the sort that its note names. Unless the quantity names an element, that atom can be of another element from one member to the next, as the one that binds comes first. Outside metals each face has its own zero, its vacuum level, so a change of binding energy between faces includes that of their potentials, and spectra wouldn't show it as it stands. Members can differ in their site and coverage, and their own records have the known errors."], "members": [{"member": "bare monoclinic ZrO₂(-111)", "note": "1s of F, bonded to 3 Zr of the surface; its sort is unchecked against measurements", "r²SCAN": 688.98, "HSE06": 688.91, "PBEsol": 689.02}, {"member": "hydroxylated monoclinic ZrO₂(-111), with 4.5 bridging OH per nm²", "note": "1s of F, bonded to Zr of the surface; its sort is unchecked against measurements", "r²SCAN": 688.43, "HSE06": 688.36, "PBEsol": 688.49}], "agreement": {"margin": 0.1, "all methods": {"on_each_member's_sign": {"agree": 2, "disagree": 0}, "on_each_pair's_order": {"agree": 1, "disagree": 0}}, "HSE06 against r²SCAN": {"on_each_member's_sign": {"agree": 2, "disagree": 0}, "on_each_pair's_order": {"agree": 1, "disagree": 0}, "mean_difference": -0.07, "mean_absolute_difference_as_percent_of_the_mean_size": 0.0, "mean_absolute_difference_in_changes_between_members_as_percent_of_their_mean_size": 0.0}, "PBEsol against r²SCAN": {"on_each_member's_sign": {"agree": 2, "disagree": 0}, "on_each_pair's_order": {"agree": 1, "disagree": 0}, "mean_difference": 0.05, "mean_absolute_difference_as_percent_of_the_mean_size": 0.0, "mean_absolute_difference_in_changes_between_members_as_percent_of_their_mean_size": 3.6}}}, {"quantity": "shift from free CF2's F bonded to C, in eV", "methods_and_checks": ["Plane-wave PAW DFT in VASP 6.6.1, as the difference of total energies with and without a core hole, corrected on a surface for the hole's periodic images. Each functional takes the same structure, which r²SCAN+rVV10 in our DFT code relaxed, mostly from a learned potential's proposal. Each element's binding energies are tied to one measured line, so the functionals' agreement on their size shows little, and it's their changes between members that test them. The runs have a frozen core, and on our test molecules r²SCAN's 2p shifts of Al, Si, P and S were on average 6 to 7% larger than all-electron PySCF's, by up to 0.6 eV, and some metals' were off by as large a share or more. A small shift whose initial- and final-state parts nearly cancel can be off by a larger one. A member with unlike atoms of an element gives the sort that its note names. Unless the quantity names an element, that atom can be of another element from one member to the next, as the one that binds comes first. Outside metals each face has its own zero, its vacuum level, so a change of binding energy between faces includes that of their potentials, and spectra wouldn't show it as it stands. Members can differ in their site and coverage, and their own records have the known errors."], "members": [{"member": "bare monoclinic ZrO₂(-111)", "note": "1s of F, bonded to 3 Zr of the surface; counted from free CF2's F bonded to C; its sort is unchecked against measurements", "r²SCAN": -6.51, "HSE06": -6.56, "PBEsol": -6.51}, {"member": "hydroxylated monoclinic ZrO₂(-111), with 4.5 bridging OH per nm²", "note": "1s of F, bonded to Zr of the surface; counted from free CF2's F bonded to C; its sort is unchecked against measurements", "r²SCAN": -7.06, "HSE06": -7.1, "PBEsol": -7.04}], "agreement": {"margin": 0.1, "all methods": {"on_each_member's_sign": {"agree": 2, "disagree": 0}, "on_each_pair's_order": {"agree": 1, "disagree": 0}}, "HSE06 against r²SCAN": {"on_each_member's_sign": {"agree": 2, "disagree": 0}, "on_each_pair's_order": {"agree": 1, "disagree": 0}, "mean_difference": -0.045, "mean_absolute_difference_as_percent_of_the_mean_size": 0.7, "mean_absolute_difference_in_changes_between_members_as_percent_of_their_mean_size": 1.8}, "PBEsol against r²SCAN": {"on_each_member's_sign": {"agree": 2, "disagree": 0}, "on_each_pair's_order": {"agree": 1, "disagree": 0}, "mean_difference": 0.01, "mean_absolute_difference_as_percent_of_the_mean_size": 0.1, "mean_absolute_difference_in_changes_between_members_as_percent_of_their_mean_size": 3.6}}}, {"quantity": "shift from the substrate's own line, of a surface atom that the species has changed, in eV", "methods_and_checks": ["Plane-wave PAW DFT in VASP 6.6.1, as the difference of total energies with and without a core hole, corrected on a surface for the hole's periodic images. Each functional takes the same structure, which r²SCAN+rVV10 in our DFT code relaxed, mostly from a learned potential's proposal. Each element's binding energies are tied to one measured line, so the functionals' agreement on their size shows little, and it's their changes between members that test them. The runs have a frozen core, and on our test molecules r²SCAN's 2p shifts of Al, Si, P and S were on average 6 to 7% larger than all-electron PySCF's, by up to 0.6 eV, and some metals' were off by as large a share or more. A small shift whose initial- and final-state parts nearly cancel can be off by a larger one. A member with unlike atoms of an element gives the sort that its note names. Unless the quantity names an element, that atom can be of another element from one member to the next, as the one that binds comes first. Outside metals each face has its own zero, its vacuum level, so a change of binding energy between faces includes that of their potentials, and spectra wouldn't show it as it stands. Members can differ in their site and coverage, and their own records have the known errors."], "members": [{"member": "bare monoclinic ZrO₂(-111)", "note": "3d5/2 of surface Zr bonded to 6 O, and to F of the species; its sort is unchecked against measurements", "r²SCAN": 0.0, "HSE06": 0.0, "PBEsol": 0.01}, {"member": "hydroxylated monoclinic ZrO₂(-111), with 4.5 bridging OH per nm²", "note": "3d5/2 of surface Zr bonded to 6 O, and to F of the species; its sort is unchecked against measurements", "r²SCAN": 0.27, "HSE06": 0.29, "PBEsol": 0.27}], "agreement": {"margin": 0.1, "all methods": {"on_each_member's_sign": {"agree": 1, "disagree": 0, "too_close_to_tell": 1}, "on_each_pair's_order": {"agree": 1, "disagree": 0}}, "HSE06 against r²SCAN": {"on_each_member's_sign": {"agree": 1, "disagree": 0, "too_close_to_tell": 1}, "on_each_pair's_order": {"agree": 1, "disagree": 0}, "mean_difference": 0.01, "mean_absolute_difference_as_percent_of_the_mean_size": 7.4, "mean_absolute_difference_in_changes_between_members_as_percent_of_their_mean_size": 7.4}, "PBEsol against r²SCAN": {"on_each_member's_sign": {"agree": 1, "disagree": 0, "too_close_to_tell": 1}, "on_each_pair's_order": {"agree": 1, "disagree": 0}, "mean_difference": 0.005, "mean_absolute_difference_as_percent_of_the_mean_size": 3.7, "mean_absolute_difference_in_changes_between_members_as_percent_of_their_mean_size": 3.7}}}]}